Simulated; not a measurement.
{"formula": "CaPd2Al3", "space_group": "P6/mmm", "property": "surface energy and work function", "of": {"face": "(1 1 -2 0)", "terminations": ["Ca3Pd2Al, with 2 Al at 1.42 Å beneath it as cut", "2 Al, with Al at 0.42 Å beneath it as cut"]}, "method": {"name": "r²SCAN on a slab", "program": "dft", "known_error": "In our r²SCAN tests, work functions were 0.2 eV too low on average and up to 0.7 (37 faces of 16 crystals), and five elements' mean surface energies within 21% of measurement; compounds' are untested."}, "notes": ["The surface stress is rough: in our test on one face of a metal, it went from 0.8 to 1.9 N/m with the mesh and the thickness.", "The slab's two sides differ, so its energy and stress are their means, and any pair of numbers is in the order of the terminations.", "The slab is bare and stoichiometric. A learned potential (PET-OMat) chose its cut and starting positions, from which r²SCAN relaxed it, with its middle held. A reconstruction may have been missed, and no other thickness was tried."], "structure": {"cell": {"a": 9.363, "c": 4.236}, "sites": [["Ca", "1a", 0, 0, 0], ["Ca", "2d", "1/3", "2/3", 0.5], ["Pd", "6l", 0.1833, 0.3666, 0], ["Al", "3f", 0.5, 0, 0], ["Al", "6k", 0.3036, 0, 0.5]], "relaxed_in": "r²SCAN", "starting_structure": "a measured one from the Crystallography Open Database", "slab": {"atoms": 54, "thickness_A": 14.0, "surface_cell": {"a": 4.24, "b": 16.22, "gamma": 90.0}}}, "values": {"mean_surface_energy_J_per_m2": 1.33, "work_function_eV": [3.32, 4.3], "mean_tensile_surface_stress_averaged_over_directions_N_per_m": 1.0, "outer_atoms_move_out_from_slab_middle_A": [{"Ca": 0.01, "Pd": -0.14, "Al": -0.04}, {"Al": -0.28}]}, "ground_state": {"method": "r²SCAN", "program": "dft", "energy_above_hull_meV_per_atom": 0, "magnetic_order": "none"}, "notes_on_the_results": {"notes": ["The cut breaks 23.3 Ca–Al (3.27 to 3.54 Å), 11.6 Pd–Al (2.58 to 2.60 Å), 8.7 Ca–Pd (2.97 to 3.23 Å), 5.8 Al–Al (2.80 to 2.84 Å) and 2.9 Pd–Pd (2.97 Å) bonds per nm², for the two new faces together.", "Another cut of this face gives 1.37 J/m², as the mean of its two sides."]}, "run_times": {"this_property": ["The learned potential PET-OMat, first guess at the structure, which DFT may not use (18 atoms): 13 s on 4 vCPUs (AMD EPYC).", "The learned potential PET-OMat, screening and relaxations of candidate slabs, 4 runs (at most 112 atoms): from 33 s (1 face) to 2.9 min (9 faces) on 16 vCPUs, summing to 5.7 min.", "r²SCAN relaxation in a fixed cell, 5 runs (cell with vacuum): from 33 s (54 atoms, 16 k-points, 5 steps) to 2.6 min (108 atoms, 15 k-points, 5 steps) on 16 vCPUs (AMD EPYC), summing to 5.7 min.", "r²SCAN single point, 9 runs: from 14 s (18 atoms, 576 k-points) to 2.7 min (108 atoms, 28 k-points, cell with vacuum) on 16 vCPUs (AMD EPYC), summing to 9.4 min.", "Together these used 5.6 vCPU-hours.", "These runs were for 5 cuts of its faces together."]}}